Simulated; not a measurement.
{"material": "amorphous Ge₄₈S₄₇Se₅", "nominal_atomic_percent": {"Ge": 48.0, "S": 47.0, "Se": 5.0}, "how_its_cells_were_made": "A learned potential (a NEP) cooled 6 melts of about 100 atoms (starting temperature 1200 K) at 0.7 K/ps, under 0.3 GPa, and another, PET-MAD, annealed them. VASP, in r²SCAN+rVV10 without spin, then relaxed each glass's atoms and volume at 0 K. The melts were cooled under a load, which was chosen to bring six trial glasses near their measured densities. So fast a quench leaves more disorder than a real glass has, and the composition may really crystallise or unmix.", "cells": 6, "density": {"method": "The volume that VASP's r²SCAN+rVV10 gave after the learned potential's quench.", "known_error": "It was about 4% under the measured density in 32 chalcogenide glasses and films.", "g_per_cm3": 3.71}, "thermal_conductivity": {"method": "Calculated by the harmonic theory of Allen and Feldman, in r²SCAN+rVV10 without spin, by our plane-wave PAW DFT code. That relaxed each cell's atoms again at its volume, to 0.003 eV/Å, and found its force constants by perturbation theory, at 300 eV and Γ. They were interpolated to 4×4×4 wavevectors, with the long-ranged forces of the Born charges. A mode's diffusivity sums its couplings to the others by the heat flux, and we gave that sum's delta function a Gaussian's standard deviation of 0.55 to 0.56 meV, which is four spacings of the lower half of the modes. The modes have Bose–Einstein statistics, and the structure is frozen at every temperature. Anharmonicity, the long free paths of sound waves, any electrons' heat and a film's interfaces are left out.", "known_error": "It usually reads low, and it failed its check on changes. For about 35 chalcogenide glasses and films at room temperature, it gave a median of about 0.75 of the measured value, and 0.6 to 1.15 for eight in ten. Most bulk selenides read about 0.7, as did Ge₂Sb₂Te₅, the best-measured film, while one laboratory's films and two Te-rich glasses mostly read high. It followed the changes among bulk Ge–Ga–Se glasses, but among like tellurides it did worse than assuming none. Other temperatures are unchecked, and many such glasses soften or crystallise below 600 K.", "numerical_tests": "In tests on about ten chalcogenide cells, another k-point moved the value at 300 K by up to 4%, and the recommended 500 eV by about 1% at most. Leaving out the Born charges' forces lowered it by 2 to 6%. VASP's force constants, with our own sum, gave 7% more in one cell. Twice the atoms moved GeSe₂'s by −1 ± 3%.", "at_300_k_w_per_m_k": 0.246, "its_standard_error_over_the_cells": 0.004, "by_cell_at_300_k_w_per_m_k": {"1": 0.262, "2": 0.245, "3": 0.237, "4": 0.24, "5": 0.236, "6": 0.255}, "thermal_diffusivity_at_300_k_mm2_per_s": 0.156, "by_temperature_w_per_m_k": {"100 K": 0.201, "150 K": 0.224, "200 K": 0.236, "250 K": 0.242, "300 K": 0.246, "400 K": 0.25, "500 K": 0.252, "600 K": 0.253}}, "minimum_thermal_conductivity": {"method": "Cahill and Pohl's formula, for comparison, with the speeds of sound from Voigt's averages of VASP's r²SCAN+rVV10 elastic constants. For those a learned potential proposed how the ions follow a strain.", "known_error": "It reads high. For about 35 chalcogenides, the value at 300 K was a median 1.3 times the measured one, and 1.1 to 2.1 for eight in ten. Such cells' Young's moduli average about 14% under the measured ones, so the speeds are probably a little low.", "longitudinal_and_transverse_speeds_km_per_s": [3.33, 1.89], "at_300_k_w_per_m_k": 0.46, "at_high_temperature_w_per_m_k": 0.47}, "thermodynamics": {"method": "Our harmonic sums over the same r²SCAN+rVV10 modes of our DFT code, at constant volume.", "known_error": "They weren't checked against measurements. They leave out anharmonicity, expansion, the glass transition and the configurational entropy.", "heat_capacity_j_per_g_k": {"100 K": 0.267, "150 K": 0.342, "200 K": 0.384, "250 K": 0.409, "300 K": 0.423, "400 K": 0.44, "500 K": 0.448, "600 K": 0.452}, "vibrational_entropy_at_300_k_j_per_k_and_mole_of_atoms": 33.5, "zero_point_energy_mev_per_atom": 35.7}, "vibrations": {"method": "Our sums over the same harmonic r²SCAN+rVV10 modes and Allen–Feldman diffusivities of our DFT code, with the cells pooled. A participation ratio is 1 where all atoms share a mode's energy equally.", "known_error": "They weren't checked against measurements. In four cells of various glasses, VASP's wavenumbers agreed within about 5 cm⁻¹ (root mean square). So small a cell describes the lowest band poorly, and overstates a localised mode's participation ratio.", "columns": ["per cent of the modes", "their mean diffusivity in mm²/s", "per cent of the conductivity at 300 K", "their mean participation ratio at Γ", "per cent of the infrared intensity at Γ, by the Born charges of every cell"], "by_wavenumber_per_cm": {"0 to 50": [7.2, 0.48, 24.1, 0.4, 1.0], "50 to 100": [19.9, 0.265, 36.6, 0.45, 4.3], "100 to 150": [18.3, 0.158, 19.6, 0.41, 8.2], "150 to 200": [11.5, 0.085, 6.5, 0.28, 8.5], "200 to 250": [9.6, 0.055, 3.4, 0.16, 15.3], "250 to 300": [10.5, 0.061, 3.9, 0.16, 22.6], "300 to 350": [10.7, 0.054, 3.4, 0.13, 20.7], "350 to 400": [9.4, 0.045, 2.3, 0.11, 16.0], "400 to 450": [2.6, 0.014, 0.2, 0.04, 3.4]}}, "dielectric_response": {"method": "Perturbation theory in r²SCAN+rVV10 by our DFT code, on one shifted k-point, with the ions' part from the harmonic modes at Γ. One soft mode can dominate that part in a cell, so these are medians over every cell.", "known_error": "These weren't checked against measurements, and defect levels in a quenched cell's gap can inflate them. In 99 chalcogenide cells the electronic constant was a median 6% above that of a method in VASP, and the static one 9%. In cells 1, 2, 3, 4 and 6, the program warned that the k-points may be too few for this response.", "electronic_dielectric_constant": 9.41, "static_dielectric_constant": 18.1, "mean_born_charges_e": {"Ge": 2.2, "S": -2.09, "Se": -1.79}}, "run_times": ["r²SCAN+rVV10 relaxation, perturbation theory with a field and Allen–Feldman sums in our DFT code, 6 runs (100 atoms): 518 to 702 s each on 16 vCPUs (AMD EPYC)."]}